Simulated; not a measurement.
{"formula": "Cd5TeS4", "space_group": "P3m1", "property": "refractive index and optical absorption", "method": {"name": "r²SCAN+rVV10 by independent particles, moved to HSE06's gap, without excitons, local fields, phonons or spin–orbit coupling", "program": "dft"}, "notes": ["The remaining notes are on the crystal's structure and ground state.", "With spin–orbit coupling a gap in r²SCAN+rVV10 is usually too narrow, so it needn't be nearer the real one than the gap without."], "caution": "Some of these results are doubtful; see the notes after them.", "structure": {"cell": {"a": 4.233, "c": 34.508}, "sites": [["Cd", "1a", 0, 0, 0], ["Cd", "1a", 0, 0, 0.1915], ["Cd", "1a", 0, 0, 0.3827], ["Cd", "1a", 0, 0, 0.5739], ["Cd", "1a", 0, 0, 0.7868], ["Cd", "1b", "1/3", "2/3", 0.0959], ["Cd", "1b", "1/3", "2/3", 0.2871], ["Cd", "1b", "1/3", "2/3", 0.4783], ["Cd", "1b", "1/3", "2/3", 0.6689], ["Cd", "1b", "1/3", "2/3", 0.8821], ["Te", "1a", 0, 0, 0.7051], ["Te", "1a", 0, 0, 0.9183], ["S", "1a", 0, 0, 0.1178], ["S", "1a", 0, 0, 0.309], ["S", "1a", 0, 0, 0.5002], ["S", "1b", "1/3", "2/3", 0.0222], ["S", "1b", "1/3", "2/3", 0.2134], ["S", "1b", "1/3", "2/3", 0.4046], ["S", "1b", "1/3", "2/3", 0.5959], ["S", "1b", "1/3", "2/3", 0.809]], "relaxed_in": "r²SCAN+rVV10", "starting_structure": "a calculated one from the Materials Project"}, "values": {"refractive_index_at_589_nm": null, "onset_of_direct_absorption_at_1_per_μm_eV": null}, "ground_state": {"method": "r²SCAN+rVV10", "program": "dft", "energy_above_hull_meV_per_atom": 31, "magnetic_order": "none"}, "notes_on_the_results": {"notes": ["The unshifted direct gap is under 0.15 eV. The dipoles grow as one over that gap, and a shift doesn't shrink them, so the absorption near the edge can be far too high. So none of the figures in these notes is given as a value.", "Optical spectrum by independent particles, in the DFT code with r²SCAN+rVV10, without excitons, local fields, phonons or spin–orbit coupling. Every transition is moved up by 0.44 eV, which makes the least direct gap 0.56 eV, as in HSE06. That is also its band gap.", "The transition across r²SCAN+rVV10's least direct gap, at Γ, is weak: its Kane energy 2|p|²/m is 0.24 eV, as a mean over polarisations (0.35 across c and 0.00 along c). That is summed over the 2 transitions within about 0.03 eV of the lowest. The first one at that point whose mean Kane energy is 1 eV or more lies 1.35 eV higher.", "Averaged over polarisations, absorption reaches 1 per μm (10⁴ cm⁻¹) at 1.92 eV, which is 1.36 eV above the band gap of 0.56 eV, and 10 per μm at 3.39 eV. At 589 nm (2.10 eV) it is 2.3 per μm. Direct absorption that is under 1 per μm, but can still matter in a thick piece, begins at the least direct gap of 0.56 eV.", "Some polarisation reaches 1 per μm at 0.57 eV, but from 0.99 to 1.89 eV none does, and only at 2.03 eV do they all. So no spread is given. By axis, it is first reached at 0.57 eV across c and 1.90 eV along c. In between, the strongest absorption falls back to 0.45 per μm, at 0.75 eV.", "Up to 8 eV, the mean ε₂, smoothed by 0.1 eV, has peaks of 8.3 at 5.4 eV, 8.4 at 6.3 eV and 7.5 at 7.4 eV.", "With the ions held, the mean permittivity is 5.98 in the static limit, for a long-wave index of 2.44 and a birefringence of 0.008. At 589 nm the mean refractive index is 2.61 (2.58 across c and 2.67 along c), with a birefringence of 0.094. That photon's energy lies above the direct gap, so the index there is the real part of a complex one, and can change fast with the wavelength. The mean index rises by 0.0760 from 656 to 486 nm, for an Abbe number of 21.2, which doesn't count, since the crystal absorbs at or near those wavelengths.", "Sunlight (AM1.5G) offers 64.4 mA/cm² above the band gap of 0.56 eV, of which a film 500 nm thick on a mirror, with no reflection at its front, absorbs 37.5. With only the radiative loss of a perfect absorber with that gap, the film's efficiency would be 9.7%.", "The shift exceeds the gap that it corrects, so the strength of the absorption near the edge is uncertain. If p, d or f levels of Te form a band edge, spin–orbit coupling mixes them, which can brighten a weak or forbidden transition, though not one that parity forbids, and can shrink the spread between polarisations.", "The remaining notes are on the crystal's structure and ground state.", "Another structure of this formula, one from the Materials Project in space group I-4m2, lies 8 meV per atom below the crystal.", "In r²SCAN+rVV10, a gap as narrow as this crystal's is often half the real one, or less."], "on_the_method": {"known_error": "Our tests don't cover a spectrum that fails its checks."}}, "run_times": {"this_property": ["HSE06 single point with band energies, 2 runs (20 atoms, 49 k-points): 61 s (bands at 1 k-point) and 91 s (bands at 4 k-points) on 32 vCPUs (AMD EPYC).", "r²SCAN+rVV10 single point with independent-particle optics (20 atoms, 81 k-points, 236 bands, k·p interpolation between the k-points): 49 s on 16 vCPUs (AMD EPYC).", "r²SCAN+rVV10 single point with independent-particle optics (20 atoms, 81 k-points, 1 k-point for the optics, 26 empty bands): 33 s on 16 vCPUs (AMD EPYC).", "Together these used 1.7 vCPU-hours."]}}